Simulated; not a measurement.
{"formula": "KNaZrSe3", "space_group": "C2/c", "property": "Bader charges", "method": {"name": "r²SCAN+rVV10, with Bader's analysis of the density", "program": "our DFT code", "known_error": "In our tests on over 100 crystals, our DFT code's and VASP's mean charges of an element differed by 0.01 e in the median, and by about 0.3 e at most, in perchlorates, where our DFT code's match a calculation with all the electrons."}, "notes": ["A Bader charge is not an oxidation state: in a salt it's usually smaller, and in an alloy it also counts how the atoms share the space.", "Our own script averages the atoms' charges, and gives any maximum of the density on a bond between two like atoms of a non-metal or metalloid to those atoms.", "The remaining notes are on the crystal's structure and ground state.", "The gap in r²SCAN+rVV10 is typically 20 to 30% too narrow, by our tests."], "structure": {"cell": {"a": 7.192, "b": 14.311, "c": 7.015, "beta": 104}, "sites": [["K", "4e", 0, 0.2512, 0.25], ["Na", "4e", 0, 0.5772, 0.25], ["Zr", "4e", 0, 0.9459, 0.25], ["Se", "4e", 0, 0.7717, 0.25], ["Se", "8f", 0.2373, 0.0487, 0.5033]], "relaxed_in": "r²SCAN+rVV10", "starting_structure": "a calculated one from the Alexandria database"}, "values": {"mean_charges_e": {"K": 0.84, "Na": 0.85, "Zr": 2.0, "Se": -1.23}, "mean_basin_volumes_Å3": {"K": 23.6, "Na": 9.7, "Zr": 14.9, "Se": 42.3}}, "ground_state": {"method": "r²SCAN+rVV10", "program": "our DFT code", "energy_above_hull_meV_per_atom": 59, "magnetic_order": "none"}, "run_times": {"this_property": ["Our DFT code, r²SCAN+rVV10 single point with Bader charges (12 atoms, 135 k-points): 14 s on 16 vCPUs (Intel Xeon)."]}}